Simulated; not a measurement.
{"material": "amorphous Al₅₀Sc₅₀ oxide", "nominal_atomic_percent": {"Al": 20.0, "O": 60.0, "Sc": 20.0}, "how_its_cells_were_made": "The learned potential PET-MAD-S 1.6 cooled 6 melts of about 100 atoms (starting temperature 3400 to 3600 K) at 74 to 230 K/ps, with its pressure corrected to DFT's, to 45% of their starting temperature, and then to 300 K in a few ps. VASP, in r²SCAN+rVV10 without spin, then relaxed each glass's atoms and volume at 0 K. Springs kept the hot anions from pairing. So fast a quench leaves more disorder than a real glass has, and the composition may really crystallise or unmix.", "cell": "Number 3 of 6. One cell's values scatter about the glass's.", "atoms_in_the_cell": {"Al": 20, "O": 60, "Sc": 20}, "structure": {"method": "A learned potential's quench, last relaxed in r²SCAN+rVV10 by our DFT code.", "cubic_cell_side_angstrom": 10.486, "positions_angstrom": {"Al": [[6.02, 1.24, 5.02], [8.98, 1.9, 3.72], [4.35, 6.97, 0.56], [8.26, 4.78, 6.18], [7.31, 10.26, 7.2], [2.2, 2.08, 1.31], [8.35, 6.35, 3.26], [3.51, 5.85, 3.23], [9.02, 0.12, 9.7], [5.02, 3.22, 0.33], [8.81, 3.04, 8.37], [4.4, 0.31, 0.1], [10.27, 5.65, 8.47], [7.69, 7.51, 7.86], [3.61, 9.26, 7.93], [2.45, 8.69, 2.55], [0.61, 9.17, 4.72], [10.19, 0.76, 6.74], [1.31, 3.25, 4.03], [3.49, 8.59, 5.35]], "O": [[8.58, 2.38, 2.04], [2.41, 1.6, 8.24], [0.98, 6.93, 7.73], [7.25, 2.23, 4.21], [2.02, 1.95, 3.04], [2.12, 6.99, 2.9], [3.95, 7.87, 6.96], [10.13, 2.95, 4.36], [2.09, 2.65, 5.57], [9.69, 8.25, 5.15], [7.25, 6.06, 6.93], [6.23, 10.28, 3.95], [7.12, 7.63, 3.78], [10.27, 10.42, 8.3], [7.52, 3.55, 7.27], [5.82, 2.63, 1.79], [3.58, 10.24, 6.41], [7.59, 5.12, 4.59], [3.68, 6.29, 9.55], [3.7, 8.43, 1.36], [9.84, 5.15, 6.78], [2.21, 9.21, 8.93], [7.1, 8.62, 6.55], [0.84, 9.29, 2.93], [8.67, 1.86, 9.65], [6.59, 7.25, 9.2], [6.02, 4.51, 10.04], [0.71, 1.97, 0.36], [9.11, 7.41, 1.9], [9.1, 4.5, 9.45], [3.41, 9.63, 3.77], [4.81, 9.78, 9.15], [3.25, 3.3, 0.57], [2.12, 5.04, 6.36], [10.41, 9.73, 0.09], [0.67, 4.44, 1.45], [0.99, 6.82, 0.17], [4.52, 2.09, 4.89], [4.32, 3.42, 7.54], [4.75, 5.55, 6.52], [6.08, 0.9, 6.76], [1.27, 4.61, 8.91], [10.0, 5.94, 3.9], [5.05, 1.77, 9.78], [7.68, 5.2, 1.98], [8.58, 0.34, 6.13], [2.81, 0.54, 0.68], [4.41, 7.4, 4.23], [2.43, 4.6, 3.87], [5.56, 10.22, 1.28], [1.82, 8.05, 5.33], [5.02, 4.94, 3.96], [0.83, 0.24, 5.48], [8.85, 0.12, 3.36], [3.91, 5.62, 1.55], [6.03, 7.45, 1.09], [9.17, 7.12, 8.8], [10.17, 2.44, 7.38], [8.01, 10.16, 0.76], [7.75, 9.72, 8.78]], "Sc": [[7.39, 5.94, 0.14], [9.59, 9.36, 1.86], [7.02, 0.96, 2.1], [2.23, 5.05, 0.15], [9.71, 3.22, 0.65], [3.78, 4.0, 5.46], [2.8, 0.95, 4.77], [1.4, 0.51, 9.56], [5.97, 6.42, 5.2], [5.86, 4.7, 7.97], [6.59, 3.92, 3.13], [8.04, 9.21, 4.76], [0.42, 6.31, 2.11], [2.96, 6.27, 7.67], [6.51, 9.02, 10.26], [1.56, 3.26, 7.44], [4.41, 1.53, 7.83], [5.36, 8.72, 2.82], [0.52, 8.17, 9.27], [0.6, 6.37, 5.6]]}}, "density": {"method": "The volume that VASP's r²SCAN+rVV10 gave after the learned potential's quench.", "known_error": "It was 4% from the measured density (root mean square) in 45 oxide glasses and dense films.", "g_per_cm3": 3.46}, "thermal_conductivity": {"method": "Calculated by the harmonic theory of Allen and Feldman, in r²SCAN+rVV10 without spin, by our plane-wave PAW DFT code. That relaxed the cell's atoms again at its volume, to 0.003 eV/Å, and found its force constants by perturbation theory, at 500 eV and Γ. They were interpolated to 4×4×4 wavevectors, with the long-ranged forces of the Born charges. A mode's diffusivity sums its couplings to the others by the heat flux, and we gave that sum's delta function a Gaussian's standard deviation of 1.3 meV, which is four spacings of the lower half of the modes. The modes have Bose–Einstein statistics, and the structure is frozen at every temperature. Anharmonicity, the long free paths of sound waves, any electrons' heat and a film's interfaces are left out.", "known_error": "It usually reads low, and it failed its check on films. For about 55 bulk oxide glasses at room temperature, it gave a median 0.8 of the measured value, and 0.65 to 1.1 for eight in ten. About a quarter of those were measured as diffusivities, which we multiplied by our own heat capacities. For 19 oxide and nitride films the median was 0.8 too, but that range was 0.5 to 1.6, and it predicted the changes between one laboratory's films no better than assuming none. In–Zn and In–Ga–Zn oxides read 0.45 to 0.75, and no oxide of Hf or Zr could be checked. Other temperatures are nearly unchecked, and the cold values can be much lower still, as Si₃N₄'s was at 100 K.", "at_300_k_w_per_m_k": 1.35, "along_x_y_and_z_at_300_k_w_per_m_k": [1.33, 1.41, 1.31], "by_temperature_w_per_m_k": {"100 K": 0.587, "150 K": 0.879, "200 K": 1.09, "250 K": 1.24, "300 K": 1.35, "400 K": 1.49, "500 K": 1.57, "600 K": 1.61}}, "dielectric_response": {"method": "Perturbation theory in r²SCAN+rVV10 by our DFT code, on a shifted 2×2×2 mesh, with the ions' part from the harmonic modes at Γ. One soft mode can dominate that part in a cell.", "known_error": "These weren't themselves checked against measurements. In 356 oxide cells both constants were a median 2% above those of a method in VASP, whose static constant erred by about 25% against measured oxides. That one was 1.6 to 1.8 times too high for five of nine films with much La or Zr, and only 0.4 to 0.6 of the four highest measured constants, those of Nb₂O₅, SrTa₂O₆, LaLuO₃ and a bismuth borate.", "electronic_dielectric_constant": 3.55, "static_dielectric_constant": 14.4, "mean_born_charges_e": {"Al": 2.81, "O": -2.14, "Sc": 3.61}}, "notes_on_the_results": {"remarks": ["1 of the 6 melts showed Bragg peaks at first, and ended amorphous only when cooled again, faster."]}, "run_times": ["r²SCAN+rVV10 relaxation, perturbation theory with a field and Allen–Feldman sums in our DFT code (100 atoms): 439 s on 16 vCPUs (AMD EPYC)."]}